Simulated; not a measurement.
{"formula": "NH4FePO4·H2O", "space_group": "Pc", "property": "Bader charges", "method": {"name": "r²SCAN+U+rVV10 (U = 2.5 eV on Fe), with Bader's analysis of the density", "program": "our DFT code", "known_error": "In our tests on over 100 crystals, our DFT code's and VASP's mean charges of an element differed by 0.01 e in the median, and by about 0.3 e at most, in perchlorates, where our DFT code's match a calculation with all the electrons."}, "notes": ["Sites are numbered by element in the order of the structure's list, and are given only where an element's atoms differ by 0.05 e or more.", "A Bader charge is not an oxidation state: in a salt it's usually smaller, and in an alloy it also counts how the atoms share the space.", "Our own script averages the atoms' charges, and gives any maximum of the density on a bond between two like atoms of a non-metal or metalloid to those atoms.", "The remaining notes are on the crystal's structure and ground state.", "In our tests on oxides, the gap in r²SCAN with a U missed measured ones by 0.5 eV on average, and was about as often too wide as too narrow.", "r²SCAN+U+rVV10 can choose the wrong magnetic order, or give one to a crystal that really has none.", "With a U, an order of the d orbitals can distort a crystal far more than it really does."], "structure": {"cell": {"a": 4.783, "b": 8.753, "c": 7.186, "beta": 128.32}, "sites": [["N", "2a", 0, 0.0298, 0], ["H", "2a", 0.1129, 0.1113, 0.1294], ["H", "2a", 0.1993, 0.0323, 0.5151], ["H", "2a", 0.3421, 0.2915, 0.8522], ["H", "2a", 0.5227, 0.3069, 0.1232], ["H", "2a", 0.8352, 0.0808, 0.8338], ["H", "2a", 0.8423, 0.0421, 0.5157], ["Fe", "2a", 0.8782, 0.4777, 0.0147], ["P", "2a", 0.4434, 0.3018, 0.513], ["O", "2a", 0.1393, 0.3256, 0.5245], ["O", "2a", 0.3616, 0.3711, 0.2849], ["O", "2a", 0.5257, 0.1306, 0.5294], ["O", "2a", 0.5702, 0.2847, 0.0113], ["O", "2a", 0.7869, 0.3891, 0.7205]], "relaxed_in": "r²SCAN+U+rVV10 (U = 2.5 eV on Fe)", "starting_structure": "a calculated one from the Materials Project"}, "values": {"mean_charges_e": {"N": -1.21, "H": 0.55, "Fe": 1.52, "P": 3.86, "O": -1.49}, "charges_of_unlike_sites_e": {"H1": 0.47, "H2": 0.52, "H3": 0.62, "H4": 0.63, "H5": 0.51, "H6": 0.52, "O1": -1.55, "O2": -1.55, "O3": -1.54, "O4": -1.26, "O5": -1.54}, "mean_basin_volumes_Å3": {"N": 16.3, "H": 2.2, "Fe": 9.8, "P": 2.8, "O": 15.2}}, "ground_state": {"method": "r²SCAN+U+rVV10", "program": "our DFT code", "energy_above_hull_meV_per_atom": 0, "magnetic_order": "antiferromagnetic"}, "notes_on_the_results": {"notes": ["The remaining notes are on the crystal's structure and ground state.", "The crystal's relaxation began in space group Pmn2_1 with 28 atoms in the primitive cell, and didn't keep that symmetry."]}, "run_times": {"this_property": ["Our DFT code, r²SCAN+U+rVV10 single point with Bader charges (56 atoms, 90 k-points, spin-polarised): 2.3 min on 16 vCPUs (AMD EPYC)."]}}